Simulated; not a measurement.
{"material": "Ni(111) on LaScO₃(010) (orthorhombic perovskite structure)", "family": "metal films on oxides and halides", "design": {"metal": "Ni(111)", "substrate": "LaScO3(010)"}, "interface": "Ni(111) on LaScO₃(010) (orthorhombic perovskite structure)", "metal_structure": "fcc", "model": "A clean film on a clean face, at 0 K. It is strained to a common cell with at least six of its atoms to a layer, and never to a smaller one or a multiple of that, even where the two lattices match, so it usually meets the face at many different sites. The work of adhesion is the work to part them, or twice the metal's surface energy if that is less. The contact angle follows from it by the Young–Dupré equation.", "method": "r²SCAN+rVV10 with PAW, in the DFT code. The learned potential PET-MAD searched for the face's reconstruction and the film's placing, and DFT relaxed the lowest that it found, with the ceramic's lower half held and the film's outer layers rigid. There is no dipole correction. The film was laid on two reconstructions. The first is from a search of the face's smallest cell, and the second is the lowest that fits this cell from further searches, of larger cells too. The work is counted from the more stable interface, which is the second, to the lower of the two bare slabs and of the two free films. The structures, the distances and the work before the sides relax are that interface's. The ceramic's surface energy is that of the lowest reconstruction that PET-MAD found in short searches of the face's smallest cell and of larger ones, by r²SCAN+rVV10, with its own PAW datasets and a smooth cutoff centred on 540 eV. It was relaxed on the slab's top, and the underside's share was taken off, so that the value is for a slab with it on both faces. A longer search might lower it. The metal's surface energy is for the film's own strain, by r²SCAN+rVV10, with its own PAW datasets and a smooth cutoff centred on 480 eV. The crystal was strained in the plane as the film is, and its planes' spacing was relaxed. A slab of eight such planes, with one cell in the plane and so no room to reconstruct, was relaxed along its normal, and counted from that crystal. Left free, its planes had moved sideways by under 0.5 Å. With no strain that method gives 2.44 J/m², against 2.47 at 450 eV in the DFT code. Each material's crystal and the ceramic's surface energy were calculated once beforehand, and aren't among this design's timed runs. The crystals are from the DFT code.", "check_against_measurements": {"summary": "The work of adhesion was compared with published wetting, mostly read at second hand (Harding 1970, Ogino 1973, Li 1992, Gladkikh 2015, and others). Nearly all is of liquid drops, whose works were divided by 0.78, the median ratio of the liquids' measured tensions to the calculated surface energies. On 46 pairs, changes were 0.73 J/m² off, against 0.84 for predicting none, but changes of substrate alone were no better than predicting none, and Fe, Co and Ni on silica came out about 1 J/m² too low. So the least change is supported only for a change of metal. A single contact angle, fitted to all pairs, does better, at 0.60. Pairs that reacted in the laboratory were left out, though some are allowed here, such as Ti on MgO. The angle was not scored, and the height and the barrier are unchecked. Three pairs that were found later, on Y₂O₃ and BaTiO₃, were missed by 0.4 to 0.6 J/m², and leave those figures nearly as they are. Only 16 of the listed crystals were compared, so the rest are unchecked, as are films of Sb, Bi and compounds.", "properties": {"work of adhesion": {"bar": "missed, with an error in a change of 0.73 J/m² where at most 0.45 was allowed, and 73% of signs right where 80% were needed", "least_change_taken_as_resolved": "0.8 J/m²"}}, "failed": {"a work of adhesion's change between two substrates": "an error in a change of 0.68 J/m², against a bar of 0.45 and 0.60 for predicting no change"}}, "warnings": ["This face is polar, so half of its outermost plane was moved to the slab's other side. A real one may be compensated otherwise.", "The pair was screened for reactions by a potential with no spin, which can miss this metal's."], "caution": "Some of these results are doubtful; see the notes after them.", "work_of_adhesion_J_per_m2": 1.24, "work_to_part_J_per_m2": 1.24, "work_to_part_before_sides_relax_J_per_m2": 1.75, "work_to_part_by_PET_MAD_J_per_m2": 0.84, "given_back_as_sides_relax_J_per_m2": {"film": 0.22, "ceramic": 0.29}, "contact_angle_degrees": 120, "metal_surface_energy_J_per_m2": 2.45, "ceramic_surface_energy_mean_of_both_faces_J_per_m2": 1.75, "first_layer_above_highest_ceramic_atom_angstrom": 1.54, "first_layer_to_nearest_ceramic_atom": {"Ni–Sc": {"least_angstrom": 2.54, "mean_angstrom": 3.46, "film_atoms": 20, "film_atoms_near_the_least": 9, "near_means_within_angstrom": 0.35}, "Ni–O": {"least_angstrom": 1.96, "mean_angstrom": 2.95, "film_atoms": 20, "film_atoms_near_the_least": 6, "near_means_within_angstrom": 0.35}, "Ni–La": {"least_angstrom": 3.82, "mean_angstrom": 4.4, "film_atoms": 20, "film_atoms_near_the_least": 6, "near_means_within_angstrom": 0.35}}, "in_the_top_angstrom_of_a_cell_of_the_bare_face": "6 O and 3 Sc, over the 3 cells that the film spans, for the reconstruction under the film", "area_angstrom2": 98.2, "film_principal_strains": [-0.0076, -0.0495], "angle_as_laid_between_film_shortest_in_plane_bond_and_face_shortest_repeat_degrees": 14.3, "k_mesh": [3, 2, 1], "electron_barrier_with_HSE06_edges_eV": 3.09, "ceramic_HSE06_gap_on_its_mesh_eV": 5.86, "barrier_range_over_the_middle_atoms_eV": 0.47, "barrier_definition": "The bulk's HSE06 conduction edge, lined up on the electrostatic potential at the slab's middle atoms, less the slab's r²SCAN+rVV10 Fermi level. The range is the span of those atoms' line-ups. That span is between single sites of a thin, relaxed slab, and isn't the mean's error. In 173 test designs the innermost atoms alone moved the mean by at most about 0.25 eV.", "crystals": ["LaScO₃ is indexed in Pnma, with a = 5.776 Å, b = 8.071 Å, c = 5.665 Å, as DFT relaxed it. It started from the Crystallography Open Database's entry 1532823, which PET-MAD relaxed first."], "structure_relaxed_by_PET_MAD": {"cell_angstrom": [[5.665, 5.776, 0.0], [-11.329, 5.776, 0.0], [0.0, 0.0, 35.175]], "elements": ["Sc", "Sc", "Sc", "O", "O", "O", "O", "O", "O", "La", "La", "La", "La", "La", "La", "O", "O", "O", "O", "O", "O", "O", "O", "O", "O", "O", "O", "Sc", "Sc", "Sc", "Sc", "Sc", "Sc", "O", "O", "O", "O", "O", "O", "La", "La", "La", "La", "La", "La", "O", "O", "O", "O", "O", "O", "O", "O", "O", "O", "O", "O", "Sc", "Sc", "Sc", "Sc", "Sc", "Sc", "O", "O", "O", "O", "O", "O", "La", "La", "La", "La", "La", "La", "O", "O", "O", "O", "O", "O", "O", "O", "O", "O", "O", "O", "Sc", "Sc", "Sc", "Sc", "Sc", "Sc", "O", "O", "O", "O", "O", "O", "La", "La", "La", "La", "La", "La", "O", "O", "O", "O", "O", "O", "O", "O", "O", "O", "O", "O", "Sc", "Sc", "Sc", "Ni", "Ni", "Ni", "Ni", "Ni", "Ni", "Ni", "Ni", "Ni", "Ni", "Ni", "Ni", "Ni", "Ni", "Ni", "Ni", "Ni", "Ni", "Ni", "Ni", "Ni", "Ni", "Ni", "Ni", "Ni", "Ni", "Ni", "Ni", "Ni", "Ni", "Ni", "Ni", "Ni", "Ni", "Ni", "Ni", "Ni", "Ni", "Ni", "Ni", "Ni", "Ni", "Ni", "Ni", "Ni", "Ni", "Ni", "Ni", "Ni", "Ni", "Ni", "Ni", "Ni", "Ni", "Ni", "Ni", "Ni", "Ni", "Ni", "Ni", "Ni", "Ni", "Ni", "Ni", "Ni", "Ni", "Ni", "Ni", "Ni", "Ni", "Ni", "Ni", "Ni", "Ni", "Ni", "Ni", "Ni", "Ni", "Ni", "Ni"], "positions_angstrom": [[-2.924, 8.755, 5.5], [2.74, 2.979, 5.5], [-2.924, 2.979, 5.5], [-4.271, 7.543, 5.837], [1.393, 1.767, 5.837], [1.393, 7.543, 5.837], [-3.883, 10.283, 5.894], [1.782, 4.508, 5.894], [-3.883, 4.508, 5.894], [-2.969, 6.034, 7.429], [-8.633, 6.034, 7.429], [2.696, 6.034, 7.429], [-5.485, 9.017, 7.424], [0.179, 3.242, 7.424], [-5.485, 3.242, 7.424], [-2.118, 8.45, 7.278], [-7.783, 8.45, 7.278], [-2.118, 2.675, 7.278], [-6.37, 5.476, 7.501], [4.959, 5.476, 7.501], [-0.705, 5.476, 7.501], [-4.006, 10.343, 9.017], [1.659, 4.567, 9.017], [-4.006, 4.567, 9.017], [-4.473, 7.485, 8.992], [1.191, 1.709, 8.992], [1.191, 7.485, 8.992], [-2.798, 8.665, 9.463], [-8.462, 8.665, 9.463], [-2.798, 2.889, 9.463], [-5.719, 5.791, 9.402], [5.61, 5.791, 9.402], [-0.055, 5.791, 9.402], [-1.674, 6.984, 9.883], [-7.339, 6.984, 9.883], [-1.674, 1.208, 9.883], [-6.839, 4.072, 9.923], [-6.839, 9.847, 9.923], [-1.174, 4.072, 9.923], [-8.449, 5.53, 11.47], [2.88, 5.53, 11.47], [-2.785, 5.53, 11.47], [-0.055, 8.411, 11.471], [-5.719, 8.411, 11.471], [-0.055, 2.636, 11.471], [-3.376, 8.834, 11.447], [2.289, 3.058, 11.447], [-3.376, 3.058, 11.447], [-5.114, 5.961, 11.461], [-10.779, 5.961, 11.461], [0.55, 5.961, 11.461], [-6.822, 4.068, 13.063], [-6.822, 9.844, 13.063], [-1.158, 4.068, 13.063], [-1.675, 6.956, 13.063], [-7.339, 6.956, 13.063], [-1.675, 1.18, 13.063], [-5.665, 5.776, 13.481], [0.0, 0.0, 13.481], [0.0, 5.776, 13.481], [-2.832, 8.664, 13.481], [2.832, 2.888, 13.481], [-2.832, 2.888, 13.481], [-4.502, 7.471, 13.923], [1.169, 1.694, 13.917], [1.146, 7.489, 13.908], [-3.99, 10.362, 13.89], [1.68, 4.587, 13.902], [-3.992, 4.589, 13.91], [-2.91, 6.027, 15.529], [-8.551, 6.025, 15.487], [2.801, 6.008, 15.524], [-5.578, 8.926, 15.499], [0.036, 3.144, 15.488], [-5.595, 3.13, 15.5], [-2.273, 8.478, 15.513], [-7.901, 8.456, 15.504], [-2.342, 2.665, 15.511], [-6.242, 5.535, 15.519], [5.122, 5.575, 15.517], [-0.541, 5.608, 15.497], [-3.982, 10.392, 17.029], [1.705, 4.586, 17.069], [-4.04, 4.579, 17.097], [-4.514, 7.445, 17.071], [1.108, 1.774, 17.124], [1.068, 7.519, 17.305], [-2.892, 8.668, 17.533], [-8.442, 8.636, 17.527], [-2.826, 2.902, 17.549], [-5.702, 5.789, 17.558], [0.023, 0.015, 17.538], [-0.02, 5.729, 17.505], [-1.714, 6.922, 17.927], [-7.414, 6.893, 17.987], [-1.748, 1.092, 17.894], [-6.885, 4.078, 18.09], [-6.739, 9.823, 18.024], [-1.091, 3.968, 17.745], [-8.382, 5.372, 19.648], [2.952, 5.404, 19.582], [-2.931, 5.767, 19.641], [0.005, 8.365, 19.449], [-5.785, 8.385, 19.707], [0.135, 2.833, 19.377], [-3.578, 8.954, 19.471], [2.391, 3.1, 19.511], [-3.368, 3.301, 19.555], [-5.249, 6.058, 19.595], [-10.545, 6.062, 19.534], [-1.418, 7.151, 20.759], [1.378, 7.243, 21.431], [-6.645, 10.021, 21.233], [0.558, 5.445, 19.532], [-1.508, 4.356, 21.311], [-9.229, 5.47, 22.116], [-1.318, 1.397, 20.767], [-2.675, 2.684, 21.378], [-11.246, 5.887, 21.455], [-0.134, 5.857, 21.43], [-2.122, 10.825, 23.4], [-2.681, 8.476, 23.647], [-3.828, 12.572, 23.51], [-4.395, 10.209, 23.596], [0.71, 13.696, 23.575], [0.136, 11.394, 23.636], [-6.139, 11.973, 23.854], [-6.69, 9.675, 23.129], [-1.539, 13.161, 23.595], [-7.785, 13.682, 23.832], [-8.366, 11.393, 23.609], [-3.26, 14.87, 23.637], [-9.508, 15.442, 23.689], [-10.057, 13.118, 23.366], [-4.962, 16.556, 23.76], [-5.518, 14.272, 23.588], [-11.75, 14.868, 23.579], [-12.347, 12.551, 23.761], [-7.238, 15.987, 23.316], [-8.933, 17.748, 23.595], [-1.154, 11.861, 25.621], [-1.711, 9.566, 25.594], [-2.838, 13.577, 25.632], [-3.405, 11.276, 25.627], [-3.981, 8.963, 25.64], [1.118, 12.436, 25.641], [-5.09, 13.016, 25.663], [-5.656, 10.66, 25.675], [-0.586, 14.181, 25.562], [-6.787, 14.772, 25.644], [-7.383, 12.422, 25.761], [-7.911, 10.119, 25.59], [-8.481, 16.479, 25.595], [-9.085, 14.18, 25.697], [-9.638, 11.884, 25.62], [-4.513, 15.31, 25.695], [-10.778, 15.91, 25.671], [-11.323, 13.601, 25.617], [-6.242, 17.052, 25.684], [-13.618, 13.023, 25.695], [-0.173, 12.869, 27.674], [-0.74, 10.559, 27.674], [-1.873, 14.602, 27.674], [-2.439, 12.292, 27.674], [-3.006, 9.981, 27.674], [-3.572, 7.671, 27.674], [-4.139, 14.024, 27.674], [-4.705, 11.714, 27.674], [-5.272, 9.404, 27.674], [-5.838, 15.757, 27.674], [-6.404, 13.447, 27.674], [-6.971, 11.136, 27.674], [-7.537, 17.49, 27.674], [-8.104, 15.18, 27.674], [-8.67, 12.869, 27.674], [-9.237, 10.559, 27.674], [-9.803, 16.912, 27.674], [-10.37, 14.602, 27.674], [-10.936, 12.292, 27.674], [-12.635, 14.024, 27.674], [-2.062, 10.944, 29.675], [-2.628, 8.634, 29.675], [-3.761, 12.677, 29.675], [-4.327, 10.366, 29.675], [0.771, 13.832, 29.675], [0.204, 11.522, 29.675], [-6.027, 12.099, 29.675], [-6.593, 9.789, 29.675], [-1.495, 13.254, 29.675], [-7.726, 13.832, 29.675], [-8.293, 11.522, 29.675], [-3.194, 14.987, 29.675], [-9.426, 15.565, 29.675], [-9.992, 13.254, 29.675], [-4.894, 16.72, 29.675], [-5.46, 14.409, 29.675], [-11.691, 14.987, 29.675], [-12.258, 12.677, 29.675], [-7.16, 16.142, 29.675], [-8.859, 17.875, 29.675]]}, "structure_relaxed_by_DFT": {"cell_angstrom": [[5.665, 5.776, 0.0], [-11.329, 5.776, 0.0], [0.0, 0.0, 35.175]], "elements": ["Sc", "Sc", "Sc", "O", "O", "O", "O", "O", "O", "La", "La", "La", "La", "La", "La", "O", "O", "O", "O", "O", "O", "O", "O", "O", "O", "O", "O", "Sc", "Sc", "Sc", "Sc", "Sc", "Sc", "O", "O", "O", "O", "O", "O", "La", "La", "La", "La", "La", "La", "O", "O", "O", "O", "O", "O", "O", "O", "O", "O", "O", "O", "Sc", "Sc", "Sc", "Sc", "Sc", "Sc", "O", "O", "O", "O", "O", "O", "La", "La", "La", "La", "La", "La", "O", "O", "O", "O", "O", "O", "O", "O", "O", "O", "O", "O", "Sc", "Sc", "Sc", "Sc", "Sc", "Sc", "O", "O", "O", "O", "O", "O", "La", "La", "La", "La", "La", "La", "O", "O", "O", "O", "O", "O", "O", "O", "O", "O", "O", "O", "Sc", "Sc", "Sc", "Ni", "Ni", "Ni", "Ni", "Ni", "Ni", "Ni", "Ni", "Ni", "Ni", "Ni", "Ni", "Ni", "Ni", "Ni", "Ni", "Ni", "Ni", "Ni", "Ni", "Ni", "Ni", "Ni", "Ni", "Ni", "Ni", "Ni", "Ni", "Ni", "Ni", "Ni", "Ni", "Ni", "Ni", "Ni", "Ni", "Ni", "Ni", "Ni", "Ni", "Ni", "Ni", "Ni", "Ni", "Ni", "Ni", "Ni", "Ni", "Ni", "Ni", "Ni", "Ni", "Ni", "Ni", "Ni", "Ni", "Ni", "Ni", "Ni", "Ni", "Ni", "Ni", "Ni", "Ni", "Ni", "Ni", "Ni", "Ni", "Ni", "Ni", "Ni", "Ni", "Ni", "Ni", "Ni", "Ni", "Ni", "Ni", "Ni", "Ni"], "positions_angstrom": [[-2.924, 8.755, 5.5], [2.74, 2.979, 5.5], [-2.924, 2.979, 5.5], [-4.271, 7.543, 5.837], [1.393, 1.767, 5.837], [1.393, 7.543, 5.837], [-3.883, 10.283, 5.894], [1.782, 4.508, 5.894], [-3.883, 4.508, 5.894], [-2.969, 6.034, 7.429], [-8.633, 6.034, 7.429], [2.696, 6.034, 7.429], [-5.485, 9.017, 7.424], [0.179, 3.242, 7.424], [-5.485, 3.242, 7.424], [-2.118, 8.45, 7.278], [-7.783, 8.45, 7.278], [-2.118, 2.675, 7.278], [-6.37, 5.476, 7.501], [4.959, 5.476, 7.501], [-0.705, 5.476, 7.501], [-4.006, 10.343, 9.017], [1.659, 4.567, 9.017], [-4.006, 4.567, 9.017], [-4.473, 7.485, 8.992], [1.191, 1.709, 8.992], [1.191, 7.485, 8.992], [-2.798, 8.665, 9.463], [-8.462, 8.665, 9.463], [-2.798, 2.889, 9.463], [-5.719, 5.791, 9.402], [5.61, 5.791, 9.402], [-0.055, 5.791, 9.402], [-1.674, 6.984, 9.883], [-7.339, 6.984, 9.883], [-1.674, 1.208, 9.883], [-6.839, 4.072, 9.923], [-6.839, 9.847, 9.923], [-1.174, 4.072, 9.923], [-8.449, 5.53, 11.47], [2.88, 5.53, 11.47], [-2.785, 5.53, 11.47], [-0.055, 8.411, 11.471], [-5.719, 8.411, 11.471], [-0.055, 2.636, 11.471], [-3.376, 8.834, 11.447], [2.289, 3.058, 11.447], [-3.376, 3.058, 11.447], [-5.114, 5.961, 11.461], [-10.779, 5.961, 11.461], [0.55, 5.961, 11.461], [-6.822, 4.068, 13.063], [-6.822, 9.844, 13.063], [-1.158, 4.068, 13.063], [-1.675, 6.956, 13.063], [-7.339, 6.956, 13.063], [-1.675, 1.18, 13.063], [-5.665, 5.776, 13.481], [0.0, 0.0, 13.481], [0.0, 5.776, 13.481], [-2.832, 8.664, 13.481], [2.832, 2.888, 13.481], [-2.832, 2.888, 13.481], [-4.494, 7.47, 13.928], [1.171, 1.698, 13.914], [1.153, 7.487, 13.912], [-3.998, 10.359, 13.892], [1.668, 4.585, 13.906], [-3.993, 4.591, 13.909], [-2.907, 6.029, 15.52], [-8.546, 6.029, 15.479], [2.796, 6.012, 15.514], [-5.578, 8.935, 15.49], [0.03, 3.147, 15.473], [-5.594, 3.134, 15.497], [-2.276, 8.49, 15.516], [-7.907, 8.485, 15.496], [-2.36, 2.693, 15.516], [-6.225, 5.562, 15.515], [5.124, 5.608, 15.511], [-0.536, 5.638, 15.504], [-3.993, 10.385, 17.026], [1.7, 4.59, 17.085], [-4.036, 4.596, 17.113], [-4.522, 7.47, 17.125], [1.108, 1.782, 17.115], [1.069, 7.525, 17.326], [-2.881, 8.684, 17.528], [-8.443, 8.638, 17.508], [-2.829, 2.91, 17.544], [-5.699, 5.797, 17.54], [0.025, 0.025, 17.516], [-0.025, 5.738, 17.501], [-1.713, 6.924, 17.95], [-7.432, 6.876, 17.923], [-1.746, 1.101, 17.886], [-6.867, 4.075, 18.04], [-6.745, 9.827, 17.985], [-1.112, 3.988, 17.743], [-8.339, 5.414, 19.63], [2.952, 5.392, 19.554], [-2.956, 5.785, 19.649], [-0.017, 8.395, 19.443], [-5.732, 8.418, 19.646], [0.143, 2.838, 19.342], [-3.517, 8.965, 19.49], [2.409, 3.069, 19.504], [-3.39, 3.319, 19.561], [-5.295, 6.057, 19.604], [-10.534, 6.047, 19.502], [-1.39, 7.138, 20.796], [1.433, 7.18, 21.416], [-6.632, 10.035, 21.187], [0.558, 5.409, 19.516], [-1.484, 4.333, 21.301], [-9.242, 5.488, 22.056], [-1.306, 1.401, 20.724], [-2.663, 2.673, 21.333], [-11.236, 5.895, 21.386], [-0.1, 5.827, 21.38], [-2.138, 10.843, 23.409], [-2.695, 8.5, 23.657], [-3.844, 12.575, 23.504], [-4.402, 10.233, 23.586], [0.694, 13.716, 23.614], [0.126, 11.409, 23.616], [-6.148, 11.977, 23.839], [-6.697, 9.689, 23.12], [-1.557, 13.176, 23.644], [-7.801, 13.696, 23.82], [-8.376, 11.405, 23.644], [-3.279, 14.876, 23.636], [-9.515, 15.452, 23.69], [-10.065, 13.134, 23.372], [-4.975, 16.569, 23.766], [-5.534, 14.276, 23.64], [-11.769, 14.887, 23.616], [-12.354, 12.563, 23.735], [-7.246, 16.004, 23.321], [-8.949, 17.765, 23.627], [-1.172, 11.837, 25.626], [-1.741, 9.547, 25.608], [-2.867, 13.571, 25.636], [-3.427, 11.267, 25.629], [-4.011, 8.952, 25.646], [1.092, 12.42, 25.66], [-5.12, 13.002, 25.679], [-5.689, 10.661, 25.68], [-0.609, 14.167, 25.612], [-6.824, 14.754, 25.662], [-7.412, 12.408, 25.762], [-7.946, 10.104, 25.594], [-8.522, 16.465, 25.621], [-9.113, 14.165, 25.688], [-9.666, 11.862, 25.652], [-4.552, 15.296, 25.71], [-10.808, 15.893, 25.682], [-11.357, 13.585, 25.631], [-6.271, 17.042, 25.679], [-13.641, 12.998, 25.703], [-0.208, 12.843, 27.698], [-0.774, 10.533, 27.698], [-1.907, 14.576, 27.698], [-2.473, 12.266, 27.698], [-3.04, 9.955, 27.698], [-3.606, 7.645, 27.698], [-4.173, 13.998, 27.698], [-4.739, 11.688, 27.698], [-5.306, 9.378, 27.698], [-5.872, 15.731, 27.698], [-6.439, 13.421, 27.698], [-7.005, 11.11, 27.698], [-7.572, 17.464, 27.698], [-8.138, 15.153, 27.698], [-8.704, 12.843, 27.698], [-9.271, 10.533, 27.698], [-9.837, 16.886, 27.698], [-10.404, 14.576, 27.698], [-10.97, 12.266, 27.698], [-12.67, 13.998, 27.698], [-2.096, 10.918, 29.699], [-2.662, 8.608, 29.699], [-3.795, 12.651, 29.699], [-4.362, 10.34, 29.699], [0.736, 13.806, 29.699], [0.17, 11.495, 29.699], [-6.061, 12.073, 29.699], [-6.627, 9.763, 29.699], [-1.529, 13.228, 29.699], [-7.76, 13.806, 29.699], [-8.327, 11.495, 29.699], [-3.229, 14.961, 29.699], [-9.46, 15.538, 29.699], [-10.026, 13.228, 29.699], [-4.928, 16.694, 29.699], [-5.494, 14.383, 29.699], [-11.726, 14.961, 29.699], [-12.292, 12.651, 29.699], [-7.194, 16.116, 29.699], [-8.893, 17.849, 29.699]]}, "notes_on_the_results": {"warnings": ["The ceramic's top, from which the height is taken, is at its highest O, and 0.33 Å above the bare face's. Of the atoms in its outer 1 Å, 2 of 6 O have risen by 0.22 to 0.37 Å and 2 of 6 O have sunk by 0.31 to 0.38 Å. The rest have kept their heights within 0.1 Å.", "The lowest reconstruction that was found lies 0.06 J/m² below the bare slab to which the work to part is counted, but doesn't fit this cell. So the work may be up to that much too high. The searches were short, so there may be lower ones.", "To fit the cell, the film's area is reduced by over 5%. The metal's surface energy is that strained film's. The comparison with measurements used unstrained ones, so it doesn't test this one.", "The work to part, the contact angle and any cap on the work of adhesion are the strained film's too. A thick film or a drop would shed the strain, and its values would need a less strained cell."]}, "run_times": ["search of a film's placings with PET-MAD (200 atoms): 344 s on 16 vCPUs (AMD EPYC).", "r²SCAN+rVV10 relaxation of a slab (200 atoms): 1,667 s on 60 vCPUs (Intel Xeon).", "r²SCAN+rVV10 relaxation of a slab, 4 runs (80 to 120 atoms): 77 to 4,725 s each on 16 vCPUs (AMD EPYC, Intel Xeon).", "r²SCAN+rVV10 single point of a bare slab, 2 runs (120 atoms): 54 to 146 s each on 16 vCPUs (AMD EPYC, Intel Xeon).", "r²SCAN+rVV10 single point of a bare film, with spin, in the DFT code, 2 runs (80 atoms): 153 to 192 s each on 16 vCPUs (AMD EPYC, Intel Xeon).", "r²SCAN+rVV10 single point of a joined cell, with spin, in the DFT code, 2 runs (200 atoms): 951 to 1,079 s each on 32 vCPUs (Intel Xeon).", "r²SCAN+rVV10 single point of a crystal (20 atoms): 7 s on 16 vCPUs (AMD EPYC).", "HSE06 single point of a crystal (20 atoms): 34 s on 16 vCPUs (Intel Xeon).", "search of a film's placings with PET-MAD (200 atoms): 160 s on 16 vCPUs (Intel Xeon).", "r²SCAN+rVV10 relaxation of a joined cell, with spin, in the DFT code (200 atoms): 1,894 s on 32 vCPUs (AMD EPYC).", "r²SCAN+rVV10 relaxation of a bare slab, 2 runs (120 atoms): 197 to 1,054 s each on 16 vCPUs (Intel Xeon).", "r²SCAN+rVV10 relaxation of a bare film, with spin, in the DFT code, 2 runs (80 atoms): 406 to 2,194 s each on 16 vCPUs (AMD EPYC, Intel Xeon).", "r²SCAN+rVV10 relaxation of a metal's crystal and slab, 4 runs (8 atoms): 52 to 185 s each on 16 vCPUs (AMD EPYC, Intel Xeon)."]}